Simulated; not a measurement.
{"formula": "Ba2ZrTiO6", "space_group": "Fm-3m", "property": "point defect", "of": {"defect": "Zr vacancy"}, "method": {"name": "r²SCAN supercell at one k-point, searched from several starting structures in PBEsol, corrected for its size, and set against HSE06's band edges", "program": "VASP 6.6.1, with our DFT code for the band edges and the permittivity, and pydefect 0.10.1 for the correction", "known_error": "This sort of defect wasn't checked systematically, but donors' levels deeper than 0.1 eV were 0.4 eV from measured ones on average, and anion vacancies' 0.6 eV; formation energies were 0.5 eV off for Schottky and Frenkel pairs, nearly all in halides, and a like calculation of neutral oxygen vacancies was 0.8 eV off."}, "notes": ["At a charge of −2 or above, the vacancy's holes can bond the anions around it in many ways. So further starting structures brought those anions together, or moved one towards the empty site. The most promising new structures, if any, were also relaxed in r²SCAN, and count where it finds them clearly lower. A still lower one isn't ruled out.", "The remaining notes are on the crystal's structure and ground state.", "The gap in r²SCAN is typically 20 to 30% too narrow, by our tests."], "caution": "Some of these results are doubtful; see the notes after them.", "values": {"host_band_gap_eV": 3.87, "stable_charges": null, "transition_levels": [{"charges": "+2/+1", "above_valence_band_eV": null, "below_conduction_band_eV": null}, {"charges": "+1/0", "above_valence_band_eV": null, "below_conduction_band_eV": null}, {"charges": "0/-4", "above_valence_band_eV": null, "below_conduction_band_eV": null}], "formation_energy_with_fermi_level_at_valence_band_top_eV": {"+2": null, "+1": 3.34, "0": null, "-1": 6.01, "-4": 8.93}, "formation_energy_with_fermi_level_in_mid_gap_eV": 1.2, "growth_for_these_energies": {"favours_the_defect": "most", "chemical_potentials_from_elements_at_0_K_eV": {"Zr": -9.82}, "in_equilibrium_with": ["O₂ gas at 1000 K and 1 bar", "solid BaTiO₃ from the Materials Project", "solid BaZrO₃ from the Materials Project", "solid Ba₂TiO₄ from the Materials Project"]}, "opposite_growth": {"chemical_potentials_from_elements_at_0_K_eV": {"Zr": -1.2}, "in_equilibrium_with": ["solid BaTiO₃ from the Materials Project", "solid BaZrO₃ from the Materials Project", "solid Ba₂TiO₄ from the Materials Project", "solid Ti₂O from the Materials Project"], "adds_to_formation_energy_eV": 8.61}, "unpaired_electrons": {"+2": 0, "+1": 1, "0": 0, "-4": 0}}, "structure": {"cell": {"a": 8.191}, "sites": [["Ba", "8c", 0.25, 0.25, 0.25], ["Zr", "4a", 0, 0, 0], ["Ti", "4b", 0.5, 0.5, 0.5], ["O", "24e", 0.2573, 0, 0]], "relaxed_in": "r²SCAN", "starting_structure": "a calculated one from the Open Quantum Materials Database"}, "ground_state": {"method": "r²SCAN", "program": "our DFT code", "energy_above_hull_meV_per_atom": 1, "magnetic_order": "none"}, "notes_on_the_results": {"notes": ["Charges from +2 to −4 were calculated, in a supercell of 60 atoms whose images lie 10.0 Å apart. There, at one mean-value k-point, away from Γ, VASP relaxed 35 defect structures with PBEsol, and then, with r²SCAN, the best at each charge that the defect held. A relaxation stops, often at its first step in the second functional, once it is predicted to gain under 4 meV more in the first or 8 meV in the second, and that gain is counted. One that runs out of steps may have up to 50 meV left. The size correction (after Kumagai and Oba) uses a static permittivity of 130.", "Aligned by the mean electrostatic potential, HSE06's valence-band top lies 0.72 eV below r²SCAN's, and its conduction-band bottom 0.39 eV above r²SCAN's, whose gap is 2.76 eV with the supercell's settings. Unless it is said below, a deep level stays put while those edges move, so its depth changes by that edge's shift.", "At a charge of −4, its 6 nearest O (at first 2.11 Å away) move about 0.15 Å outwards. At a charge of +1, with one unpaired electron and 91% of the atoms' spin on three O, one O atom nearby moves 1.7 Å, into the empty site, and then has 2 O at 1.36 Å. At a charge of +2, one O atom nearby moves 1.4 Å towards the site, and then has 2 O at 1.40 to 1.62 Å, while one other O atom moves 1.2 Å towards the site, and 4 atoms have between them formed 2 O–O bonds of 1.39 Å.", "The following capture's numbers are only for information, and aren't settled, since the energy of one of its two charges isn't. At a charge of +1 the defect can capture an electron from the conduction-band bottom, which frees 2.49 eV. Its luminescence isn't settled, since the defect has no clear centre, which the size correction needs for a change of charge with the atoms held, so these numbers are only for information. The atoms then move, by 2.7 amu^½ Å in mass-weighted distance, and give 1.38 eV to phonons, so the emission peaks at 1.11 eV. Of that relaxation, 0.57 eV is the correction for the cell's size, mostly for the ions' polarisation beyond it. The motion and its forces are only those within the cell. By the forces that set off that motion, the phonons' mean energy is 93 meV, and so the Huang–Rhys factor is 15. That makes the band 0.84 eV wide at half its height in the cold, and 0.87 eV at 300 K. The two states' parabolas cross 0.22 eV up, which is the classical barrier to capture without light. Any error in HSE06's gap passes into these energies. This capture is at the level (+1/0), 1.37 eV above the valence-band top and 2.49 eV below the conduction-band bottom. That isn't among the levels above, since the state at a charge of 0 misses being stable by 0.25 eV where it comes nearest. In that state, one O atom nearby moves 1.7 Å towards the site, and then has 2 O at 1.49 Å.", "Where this defect's charge is +2 or +1, an atom has left its site, or a carrier lies some way off, so the defect has no clear centre. The size correction's point charge is then put at whichever of several places, among the defect's parts, makes the correction largest. One point charge describes so extended a defect only roughly, so those energies and their levels are less sure.", "The closed shell at a charge of 0 came out unstable beside a stable open one, from whose structure it wasn't started. So a lower form or spin of it may have been missed, and its energy and levels aren't settled.", "These numbers aren't settled, and are only for information. The charges that came out stable are +2, +1 and −4. With the Fermi level at the valence-band top, the formation energy came out at 4.71 eV at a charge of 0. Counted from the valence-band top, the runs put the level (+1/−4) at 1.12 eV.", "With the Fermi level at the valence-band top, the formation energy is 8.17 eV at a charge of −2 and 8.38 eV at −3. By these runs those charges are never stable.", "O₂ is taken as no richer than at 1000 K and 1 bar, and all else is at 0 K. With the Fermi level less than 1.63 eV below the conduction-band bottom its energy is below zero, so it would form until it had pushed the Fermi level back.", "The level (+2/+1) lies inside r²SCAN's own valence band, and would leave the gap if it moved with that edge to HSE06's. Only the nearest neighbours are listed, so longer bonds may be left out. In such a compound of Ti, HSE06's gap may be too wide as well as too narrow, and the levels' depths err with it. The edges' error also passes into the formation energies of charged states, and of those with a shallow or localised carrier.", "At one or more charges, the potentials at the distant atoms, on which the correction for the supercell's size is aligned, disagree among themselves. So that correction is unusually uncertain there, and the values that it's likeliest to spoil aren't given."]}, "run_times": {"this_property": ["Our DFT code, r²SCAN single point (10 atoms, 4×4×4 k-mesh): 6 s on 4 vCPUs (AMD EPYC).", "Our DFT code, HSE06 single point (10 atoms, 4×4×4 k-mesh): 10 s on 16 vCPUs (AMD EPYC).", "Our DFT code, r²SCAN single point with band energies (10 atoms, 5×5×5 k-mesh, bands at 4 k-points): 5 s on 4 vCPUs (AMD EPYC).", "Our DFT code, r²SCAN DFPT Γ-point phonons, permittivity and Born charges with their ground state (10 atoms, 5×5×5 k-mesh, further k-points of its own for the field's response): 14 s on 16 vCPUs (AMD EPYC).", "pydefect, finite-size charge corrections, 35 runs: 2 to 4 s each on 4 vCPUs, summing to 85 s.", "Its runs, timed or not, include those on the perfect crystal, and any on an element, but not those behind its hull of competing phases."]}}